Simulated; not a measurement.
{"formula": "Cu3Au4Al", "space_group": "I4/mmm", "property": "plasma frequency and Fermi velocity", "method": {"name": "r²SCAN", "program": "The DFT code and BoltzTraP2 26.3.1", "known_error": "In our tests on 28 metals, its plasma frequencies missed the measured ones by 13% in the median and were mostly too high, most of all in the magnets Fe and FeSn, at 1.7 and 2.6 times the measured."}, "notes": ["BoltzTraP2 interpolated the bands from 161 irreducible k-points. The sums over the Fermi surface are at 300 K, without spin–orbit coupling. The plasma frequency is Drude's, unscreened. All electrons are taken to have one mean free path λ, which isn't calculated. Correlations that make electrons heavier are left out."], "values": {"plasma_frequency_eV": 8.12, "rms_fermi_velocity_1e5_m_per_s": 11.6, "resistivity_times_mean_free_path_1e-16_ohm_m2": 8.87, "lowest_plasma_frequency_eV": 8.12, "highest_plasma_frequency_eV": 8.14, "resistivity_times_mean_free_path_along_best_axis_1e-16_ohm_m2": 8.63, "resistivity_times_mean_free_path_along_worst_axis_1e-16_ohm_m2": 9.39}, "structure": {"cell": {"a": 4.245, "c": 13.149}, "sites": [["Cu", "2a", 0, 0, 0], ["Cu", "4e", 0, 0, 0.2491], ["Au", "8g", 0, 0.5, 0.1249], ["Al", "2b", 0, 0, 0.5]], "relaxed_in": "r²SCAN", "starting_structure": "a calculated one from the Alexandria database"}, "ground_state": {"method": "r²SCAN", "program": "dft", "energy_above_hull_meV_per_atom": 0, "magnetic_order": "none"}, "notes_on_the_results": {"notes": ["The plasma frequency is 8.12 eV in the ab plane and 8.14 along c, with a root mean square of 8.12. On their own k-mesh, these sums have 0.28 states per eV and atom at the Fermi level.", "The resistivity times λ is 8.63 × 10⁻¹⁶ Ω m² in the ab plane and 9.39 along c, with a harmonic mean of 8.87."]}, "run_times": {"this_property": ["r²SCAN single point with band energies, 2 runs (8 atoms, 400 k-points): 21 s (bands at 87 k-points) and 28 s (bands at 161 k-points) on 4 vCPUs (AMD EPYC).", "r²SCAN single point with band energies (8 atoms, 400 k-points, bands at 320 k-points): 18 s on 16 vCPUs (AMD EPYC).", "BoltzTraP2, band interpolation and Boltzmann transport, 2 runs (8 atoms, 5 bands): 11 s (87 irreducible k-points) and 11 s (161 irreducible k-points) on 4 vCPUs (AMD EPYC).", "Together these used 9.5 vCPU-minutes."]}}